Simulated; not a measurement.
{"formula": "K2Mn(SeO3)2", "space_group": "R-3m", "property": "relaxed structure and formation energy", "method": {"name": "r²SCAN+U (U = 1.7 eV on Mn)", "program": "dft", "known_error": "On oxides and halides with a U in our tests, it missed measured formation enthalpies by 0.03 eV per atom and volumes by 1% on average. Its competing phases and elements may have used one too. Put on one zero, their energies agreed within 0.13 meV per atom in nine of ten, but about one magnetic run in fifty ended in another state."}, "notes": ["A learned potential took the relaxation's first steps, and DFT finished it. No distortion of lower symmetry was looked for, except any that an order of spins or orbitals brings, so the crystal may be unstable against one.", "The hull is built from a list of measured and predicted phases of these elements, in the same method. Most of those were relaxed by a learned potential and then loosely by DFT, which in a few left the potential's cell as it was.", "The energies of the metals with a U, and of O₂, F₂ and Cl₂, each have a shift that is fitted to measured formation enthalpies.", "The formation energy is relative to bcc K, Mn's fitted energy, trigonal Se and O₂'s fitted energy.", "Our list of phases has no other structure of this formula, so none was compared.", "Its gap is called direct or indirect in the zone of the magnetic cell, which is twice as large as the crystal's primitive cell and folds its bands.", "In our tests on oxides of divalent Mn or Ni, the gap in r²SCAN with a U was mostly too narrow, by up to 1.8 eV.", "r²SCAN+U can choose the wrong magnetic order, or give one to a crystal that really has none."], "values": {"formation_energy_eV_per_atom": -1.606, "energy_above_hull_meV_per_atom": 0, "band_gap_eV": 3.77, "gap_is_direct": false, "least_direct_gap_eV": 3.93, "density_g_per_cm3": 3.78, "volume_Å3_per_atom": 15.46, "magnetic_order": "antiferromagnetic", "kind_of_order_is_decided_in_this_method": true, "net_moment_μB_per_formula_unit": 0.0, "dimensions_of_bonding": 3, "is_polar": false, "nearest_neighbours_Å": {"Se–O": 1.7, "Mn–O": 2.22, "K–O": 2.79}, "neighbours": {"K": "9 O (3 at 2.79 and 6 at 3.04 Å) and 1 Se at 3.30 Å [3 more Se at 3.74 Å]", "Mn": "6 O at 2.22 Å [MnO₆ octahedron, angles 83 to 97°]", "Se": "3 O at 1.70 Å and 1 K at 3.30 Å", "O": "1 Se at 1.70 Å, 1 Mn at 2.22 Å (Se–O–Mn 115°) and 3 K (1 at 2.79 and 2 at 3.04 Å)"}, "shortest_distances_of_other_pairs_Å": {"K–K": 3.41, "K–Mn": 3.64}, "lowest_mixture_of_other_formulas": [{"formula": "K2SeO3", "space_group": "P-3", "share_of_atoms": 0.499, "formation_energy_eV_per_atom": -1.679, "structure_is_by_analogy": true}, {"formula": "KMn5(SeO3)6", "space_group": "C2/c", "share_of_atoms": 0.462, "formation_energy_eV_per_atom": -1.457, "structure_is_from": "the Materials Project"}, {"formula": "Mn3O4", "space_group": "I4_1/amd", "share_of_atoms": 0.032, "formation_energy_eV_per_atom": -2.061}, {"formula": "Se", "share_of_atoms": 0.006}], "energy_above_that_mixture_meV_per_atom": -27}, "measured": ["Measured at an unlisted temperature: a = 5.615 Å and c = 18.667 Å (Wildner, Acta Crystallographica C, 1992; COD 2001032). The relaxed volume is 0.1% larger. In the measured cell, the relaxed fractional coordinates put every atom within 0.01 Å of its measured place.", "The measured magnetic order is antiferromagnetic, in a non-collinear Y pattern, at 0.08 K, by neutron diffraction, on a single crystal (Zhu et al., arXiv:2602.11983, 2026).", "The measured Néel temperature is about 4 K, from the magnetic susceptibility, on a single crystal (Zhu et al., arXiv:2602.11983, 2026).", "The measured Weiss temperature is −25.7 K, along c, from the magnetic susceptibility, on a single crystal (Zhu et al., arXiv:2602.11983, 2026).", "The measured Weiss temperature is −29.1 K, in the basal plane, with the field along a, from the magnetic susceptibility, on a single crystal (Zhu et al., arXiv:2602.11983, 2026).", "A real order can be non-collinear, or repeat over a longer distance than any of the few arrangements that are calculated.", "Measured: volume 15.45 Å³/atom (diffraction)."], "structure": {"cell": {"a": 5.619, "c": 18.651}, "sites": [["K", "6c", 0, 0, 0.1951], ["Mn", "3a", 0, 0, 0], ["Se", "6c", 0, 0, 0.3721], ["O", "18h", 0.1588, 0.8412, 0.59]], "relaxed_in": "r²SCAN+U (U = 1.7 eV on Mn)", "before_relaxation": {"source": "a measured one from the Crystallography Open Database", "space_group": "R-3m", "cell": {"a": 5.615, "c": 18.667}, "sites": [["K", "6c", 0, 0, 0.195], ["Mn", "3a", 0, 0, 0], ["Se", "6c", 0, 0, 0.372], ["O", "18h", 0.1581, 0.8419, 0.5904]]}}, "notes_on_the_results": {"notes": ["Through its 6 O, Mn shares corners with 6 Se. Through its 3 O, Se shares corners with 3 Mn. That count leaves out K.", "The relaxed crystal is itself among the listed phases, and the Materials Project or the COD lists a sample in its space group.", "Occupations of the d shells' natural orbitals, out of 1 for each spin, with U = 1.7 eV on Mn: Mn, majority 1.00 × 2, 0.99 × 3 and minority 0.08 × 2, 0.02 × 3."]}, "run_times": {"relaxation_and_ground_state": ["r²SCAN+U single point, 7 runs (spin-polarised): from 8 s (11 atoms, 4×4×4 k-mesh, light settings) to 21 s (11 atoms, 288 k-points) on 4 vCPUs (AMD EPYC), summing to 1.9 min.", "r²SCAN+U single point (22 atoms, 144 k-points, spin-polarised): 20 s on 16 vCPUs (AMD EPYC).", "r²SCAN+U relaxation (11 atoms, 4×4×4 k-mesh, spin-polarised, 6 steps): 19 s on 4 vCPUs (AMD EPYC).", "r²SCAN+U single point with band energies, 3 runs (22 atoms, 144 k-points, spin-polarised): from 28 s (bands at 20 k-points) to 40 s (bands at 85 k-points) on 16 vCPUs (AMD EPYC), summing to 1.7 min.", "Together these used 41 vCPU-minutes."]}}